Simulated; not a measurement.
{"formula": "CsLu7Se11", "space_group": "Cmce", "property": "the band gap in LAK, TASK, mTASK or HLE17, semilocal stand-ins for a hybrid", "method": {"name": "a meta-GGA made for gaps, starting from the crystal as relaxed in r²SCAN+rVV10", "program": "VASP 6.6.1", "settings": {"functional": "HLE17"}, "run_in": "HLE17", "in_general": "Each meta-GGA is self-consistent on the ground state's structure and magnetic order, without spin–orbit coupling. Against measured gaps, our mean signed errors for s–p semiconductors and for insulators over 4.5 eV were: TASK +0.1 and −0.5 eV, mTASK +0.4 and +0.5, LAK −0.2 and −2.4, HLE17 −0.3 and −1.7, and r²SCAN −0.6 and −2.5. All were low for oxides with empty d shells, and TASK averaged −0.7 in oxides and fluorides. VASP gives the levels, and our own scripts find the band edges. Any check in GPAW calls Libxc through a wrapper of our own for LAK and HLE17, and makes some of its PAW files afresh.", "caveats": ["HLE17's authors scaled its exchange and correlation empirically, partly to match semiconductors' measured band gaps, and this crystal may have been among those used."]}, "values": {"band_gap_in_HLE17_in_eV": 2.55, "excess_of_the_least_direct_gap_over_the_band_gap_in_HLE17_in_eV": 0.06}, "structure": {"cell": {"a": 15.807, "b": 13.809, "c": 19.452}, "sites": [["Cs", "8f", 0, 0.0863, 0.094], ["Lu", "8c", 0.25, 0.25, 0], ["Lu", "8d", 0.375, 0, 0], ["Lu", "8f", 0, 0.0945, 0.675], ["Lu", "16g", 0.1266, 0.1741, 0.3284], ["Lu", "16g", 0.2458, 0.0817, 0.8404], ["Se", "8e", 0.25, 0.2597, 0.25], ["Se", "8f", 0, 0.0763, 0.4111], ["Se", "8f", 0, 0.2382, 0.2463], ["Se", "16g", 0.1243, 0.1639, 0.582], ["Se", "16g", 0.1261, 0.1702, 0.9174], ["Se", "16g", 0.1286, 0.0012, 0.7469], ["Se", "16g", 0.2471, 0.0858, 0.4171]], "relaxed_in": "r²SCAN+rVV10", "starting_structure": "a measured one from the Crystallography Open Database"}, "notes_on_the_results": {"notes": ["Band gap in HLE17, by VASP, on the structure that r²SCAN+rVV10 gave: 2.55 eV, indirect, from Γ to the zone-boundary point k = (1, 0, 0). The least direct gap is 2.62 eV, at the zone-boundary point k = (1, 0, 0). Here k is in the reciprocal axes of the conventional cell.", "Band gap in r²SCAN+rVV10 itself, by our DFT code in the ground state: 1.77 eV, indirect, from Γ to the zone-boundary point k = (1, 0, 0)."]}, "run_times": {"this_calculation": ["VASP, HLE17 ground state and band-edge search (76 atoms, 8 k-points): 2.7 h on 60 vCPUs (Intel Xeon)."]}}